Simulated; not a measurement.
{"formula": "AuSO4", "space_group": "C2/c", "property": "Bader charges", "method": {"name": "r²SCAN, with Bader's analysis of the density", "program": "our DFT code", "known_error": "In our tests on over 100 crystals, our DFT code's and VASP's mean charges of an element differed by 0.01 e in the median, and by about 0.3 e at most, in perchlorates, where our DFT code's match a calculation with all the electrons."}, "notes": ["A Bader charge is not an oxidation state: in a salt it's usually smaller, and in an alloy it also counts how the atoms share the space.", "Our own script averages the atoms' charges, and gives any maximum of the density on a bond between two like atoms of a non-metal or metalloid to those atoms.", "The values leave out spin–orbit coupling.", "The remaining notes are on the crystal's structure and ground state.", "r²SCAN can choose the wrong magnetic order, or give one to a crystal that really has none."], "caution": "The crystal's structure or ground state is in some doubt; see the notes after the results.", "structure": {"cell": {"a": 8.063, "b": 5.197, "c": 8.284, "beta": 96.78}, "sites": [["Au", "4c", 0.25, 0.25, 0], ["S", "4e", 0, 0.0833, 0.25], ["O", "8f", 0.013, 0.2443, 0.104], ["O", "8f", 0.1534, 0.0779, 0.7755]], "relaxed_in": "r²SCAN", "starting_structure": "a calculated one from the Alexandria database"}, "values": {"mean_charges_e": {"Au": 1.11, "S": 4.04, "O": -1.29}, "mean_basin_volumes_Å3": {"Au": 21.4, "S": 3.5, "O": 15.3}}, "ground_state": {"method": "r²SCAN", "program": "our DFT code", "energy_above_hull_meV_per_atom": 68, "magnetic_order": "antiferromagnetic"}, "repeats": [{"of": "Bader's analysis", "report": ["The program critic2 divided VASP's r²SCAN density of our DFT code's structure among the atoms by Bader's method.", "Bader charges, in e, as each element's mean: Au +1.10, S +3.82 and O −1.23.", "Against calculations with all electrons, VASP's density in such compounds gives a charge that is about 0.2 e too small for S."]}], "notes_on_the_results": {"notes": ["The remaining notes are on the crystal's structure and ground state.", "The crystal lies 68 meV per atom above another structure of this formula, a measured one (COD 1510264) in space group Pbca.", "Without a U, the gap in r²SCAN of a compound with moments on an open d shell can be several times too narrow."]}, "run_times": {"this_property": ["Our DFT code, r²SCAN single point with Bader charges (12 atoms, 256 k-points, spin-polarised): 45 s on 16 vCPUs (Intel Xeon)."]}}